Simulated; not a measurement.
{"formula": "ZrTa5Mo6", "space_group": "Immm", "property": "optical response and colour of a metal", "method": {"name": "r²SCAN", "program": "dft", "known_error": "In our tests on 21 metals, its reflectance near 633 nm missed the measured one by 4 percentage points in the median, but by 19 to 28 in copper, TiN and AuAl₂, and in an earlier test by 38 in VN."}, "notes": ["The spectrum is that of independent particles, without local fields or spin–orbit coupling. The free electrons' damping isn't calculated, but taken as 0.1 eV. The transitions between bands are smeared by 0.1 eV, and their lifetimes, which would smooth peaks and dips, are left out.", "A reflectance is a flat surface's at normal incidence, and the colour is that of its mirror reflection in daylight. They and ε are means over polarisations. The film is free-standing and has that mean ε, and the sunlight is AM1.5G. The sphere is far smaller than the wavelength, and a value for a range is a mean over photon energy. The dip is the lowest clear local minimum from 390 to 750 nm, and its place is only rough.", "The lowest plasmon is taken as the first energy at which ε₁ rises through zero with an ε₂ under 2, or under 5 if that zero is sharp. The strongest peak of energy loss can lie far higher. Over 8 eV ε₁ often grazes zero, so the plasmon can be many eV wide, and another zero could have counted. Its energy hasn't been tested against measurement."], "values": {"unscreened_plasma_energy_of_free_electrons_eV": 7.09, "least_unscreened_plasma_energy_over_polarisations_eV": 6.5, "polarisation_of_plasmon_and_onset": "along b", "lowest_plasmon_eV": 11.11, "interband_onset_eV": null, "reflectance_percent": {"450 nm": 48, "550 nm": 50, "633 nm": 53, "650 nm": 54}, "permittivity_at_633_nm": {"ε1": -2.6, "ε2": 15}, "dip_in_reflectance": {"wavelength_nm": 470, "reflectance_percent": 48}, "interband_ε2": {"0.5 eV": 62, "0.75 eV": 37, "1 eV": 31, "1.25 eV": 30, "1.5 eV": 14, "2 eV": 15, "3 eV": 19, "5 eV": 17}, "plasmonic_quality_−ε1/ε2_at_633_nm": 0.17, "colour_CIELAB": {"L*": 76, "a*": 2, "b*": 2, "C*": 3}, "sunlight_absorbed_by_an_opaque_piece_percent": 33, "daylight_through_a_10_nm_film_percent": 27, "width_of_hyperbolic_range_eV": 0.0, "absorption_of_a_small_sphere_in_water_um2_per_um3": {"400 to 700 nm": 14, "700 to 1350 nm": 4.0}, "mean_interband_ε2_from_800_to_2500_nm": 33}, "structure": {"cell": {"a": 4.57, "b": 6.469, "c": 13.719}, "sites": [["Zr", "2a", 0, 0, 0], ["Ta", "2d", 0.5, 0, 0.5], ["Ta", "4i", 0, 0, 0.3333], ["Ta", "4j", 0.5, 0, 0.168], ["Mo", "4h", 0, 0.2451, 0.5], ["Mo", "8l", 0, 0.2524, 0.1686]], "relaxed_in": "r²SCAN", "starting_structure": "a calculated one from the Alexandria database"}, "ground_state": {"method": "r²SCAN", "program": "dft", "energy_above_hull_meV_per_atom": 46, "magnetic_order": "none"}, "notes_on_the_results": {"notes": ["The free electrons' plasma energy is 7.09 eV (6.5 along a, 7.8 along b and 7.0 along c). The plasmon is given for light polarised along b, where the crystal conducts best. That polarisation's ε₁ first rises through zero at 2.14 eV, but with an ε₂ of 17 that is too damped to count as a plasmon. The lowest zero that is sharp, or has little loss, is the plasmon at 11.11 eV.", "Up to 8 eV, the mean ε₂ of the transitions between bands has a local peak of 23 at 4.1 eV. For light polarised along b, the ε₂ of the transitions between bands is already over 1 at 0.3 eV, the lowest energy that is looked at, so no onset is given. A clear window, in which it stays under 1 just above the plasmon, is looked for only where the plasmon lies under 5 eV.", "The absorption of a small sphere of it in water has no strong, clear peak between 0.5 and 5 eV, but rises to 30 μm² per μm³ by 5 eV. The sphere's plasmon needs ε₁ near −3.5 and a small ε₂."]}, "run_times": {"this_property": ["r²SCAN single point with independent-particle optics (12 atoms, 320 k-points, 160-point k-mesh for the optics, 205 bands, k·p interpolation between the k-points): 3.5 min on 4 vCPUs (AMD EPYC)."]}}